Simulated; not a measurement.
{"formula": "Mg2C3", "space_group": "Pnnm", "property": "point defect", "of": {"defect": "B on C's site", "site": ["C", "2a", 0, 0, 0]}, "method": {"name": "HSE06 supercell at one k-point, with the atoms held where r²SCAN left them after a search in PBEsol, and corrected for its size", "program": "VASP 6.6.1, with our DFT code for the band gap and the permittivities, and pydefect 0.10.1 for the correction", "known_error": "Only two deep acceptors' levels were checked, which were 0.06 and 0.13 eV deeper than measured; it binds localised holes less deeply than our study in r²SCAN, by up to 2 eV in the widest gaps."}, "notes": ["Only the nearest neighbours are listed, so longer bonds may be left out.", "The remaining notes are on the crystal's structure and ground state.", "The gap in r²SCAN is typically 20 to 30% too narrow, by our tests."], "caution": "Some of these results are doubtful; see the notes after them.", "values": {"host_band_gap_eV": 2.42, "stable_charges": [0, -1], "further_charges_may_be_stable": true, "transition_levels": [{"charges": "0/-1", "above_valence_band_eV": 0.56, "below_conduction_band_eV": 1.86}]}, "structure": {"cell": {"a": 5.264, "b": 6.401, "c": 3.718}, "sites": [["Mg", "4g", 0.3917, 0.2089, 0], ["C", "2a", 0, 0, 0], ["C", "4g", 0.207, 0.8827, 0]], "relaxed_in": "r²SCAN", "starting_structure": "a calculated one from the Materials Project"}, "ground_state": {"method": "r²SCAN", "program": "our DFT code", "energy_above_hull_meV_per_atom": 59, "magnetic_order": "none"}, "notes_on_the_results": {"notes": ["Charges from +1 to −1 were calculated, in a supercell of 80 atoms whose images lie 10.5 Å apart. There, at one mean-value k-point, away from Γ, VASP relaxed eight defect structures with PBEsol, and then, with r²SCAN, the best at each charge that the defect held. A relaxation stops, often at its first step in the second functional, once it is predicted to gain under 4 meV more in the first or 8 meV in the second, and that gain is counted. One that runs out of steps may have up to 50 meV left. The size correction (after Kumagai and Oba) uses a static permittivity of 6.7 to 14.2 by axis. Of two sites it is on the one that is lowest at a charge of −1, by 1.25 eV in PBEsol. Its other charges were started only there, and on another site its levels may differ.", "VASP then ran HSE06 on three of the defect's structures and on the perfect cell, with the atoms held. Those are the states that were stable in r²SCAN or might become so, and the hybrid hasn't tested any other charge. The valence-band top is the perfect cell's highest level, moved by r²SCAN's step from its k-point to the true top, and the gap of 2.4 eV is HSE06's by our DFT code.", "As the Fermi level rises through the gap, the defect's charge goes from 0 to −1. (0/−1) lies 0.56 eV above the valence-band top and 1.86 eV below the conduction-band bottom. No positive state was found to be stable in the gap (but no starting structure put a second hole into the first one's distortion).", "Counting from the valence-band top, the study from r²SCAN's energies, in the same gap, has (0/−1) at 0.81 eV. That study's energy at a charge of 0 isn't plain r²SCAN's, whose self-interaction tends to spread a carrier. The trapped hole's energy is taken from its orbital, as calculated in the same structure without that carrier.", "At a charge of −1, it has 2 C at 1.43 Å, where C had 2 C at 1.32 Å. At a charge of 0, with one unpaired electron and 46% of the atoms' spin on two C, it has 2 C at 1.42 Å, where C had 2 C at 1.32 Å.", "With self-interaction taken out, the study in r²SCAN traps a hole 0.81 eV from the valence-band top, at a charge of 0. Methods can differ by half an eV or more on such a carrier, even on one structure.", "HSE06 often makes so wide a gap too narrow, by a few tenths of an eV or, in the widest, by over 2 eV, so levels may lie further from one edge or both than is given, and one just inside the true gap may be missed."]}, "run_times": {"this_property": ["Our DFT code, r²SCAN single point (10 atoms, 72 k-points): 3 s on 4 vCPUs (AMD EPYC 9R45).", "Our DFT code, HSE06 single point with band energies (10 atoms, 90 k-points, bands at 3 k-points): 19 s on 16 vCPUs (AMD EPYC).", "Our DFT code, r²SCAN single point with band energies (10 atoms, 192 k-points, bands at 4 k-points): 8 s on 4 vCPUs (Intel Xeon Platinum 8259CL).", "Our DFT code, r²SCAN DFPT Γ-point phonons, permittivity and Born charges with their ground state (10 atoms, 120 k-points, further k-points of its own for the field's response): 36 s on 4 vCPUs (AMD EPYC).", "pydefect, finite-size charge corrections, 21 runs: 2 to 5 s each on 4 vCPUs (AMD EPYC), summing to 62 s.", "Its runs, timed or not, include those on the perfect crystal, and the semilocal search for the defect's structures."]}}